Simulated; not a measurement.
{"material": "amorphous Zr₀.₉Al₀.₁O₁.₁₉N₀.₅₁ on GaN", "family": "amorphous insulators on GaN and silicon carbide", "design": {"channel": "GaN", "host": "Zr", "guest": "Al", "share": 0.1, "nitrogen": 0.3}, "what": "one periodic stack of amorphous Zr₀.₉Al₀.₁O₁.₁₉N₀.₅₁ and GaN(0001), with two interfaces", "formula": "Al4Ga120Zr36H18N142O54", "method": "Quenched from the melt with the learned potential PET-MAD, and partly relaxed in r²SCAN with the channel's inner planes held. The barriers use this stack's line-up, HSE06 edges for the channel, and dielectric-dependent PBE0 edges for the vibrating glass. The channel is two mirrored halves, whose backs are capped with hydrogen and face each other across a gap.", "check_against_measurements": {"summary": "Barriers for holes were compared with 18 photoemission values from three groups, mostly of simple oxides on GaN. A change of insulator within one group's values was 0.63 eV off, against 1.03 eV for predicting no change, but among the metal oxides alone it was hardly better than predicting no change. Barriers for electrons failed the same check (1.6 eV off, no better than no change), and oxynitrides, the interface's own dipole and the other properties are unchecked.", "properties": {"barrier for holes": {"bar": "missed, with an error in a change of 0.63 eV, where 0.5 was allowed and predicting no change gives 1.03", "least_change_taken_as_resolved": "0.65 eV"}}, "failed": {"barrier for electrons": "an error in a change of 1.63 eV, against a bar of 0.50 and 1.60 for predicting no change"}}, "known_limit": "Against 12 measured cases on GaN and SiC, ten of this method's conduction edges were within about 0.8 eV, as often high as low. MgO's was about 3 eV too low, and that of an oxide of Al and Ti 1.5 eV too high. So a change in the barrier for electrons between insulators was no better than predicting none.", "caveats": ["By our own rule, a cell is partly crystallised if its cations' strongest Bragg peak is over half a perfect crystal's. Glassy ones have 0.15 to 0.4 of it, and some lie between.", "The hybrid's gaps of these glasses can miss those of real films by about 2 eV either way. Silica's is 9.9 eV against a measured 8.9 (Afanas'ev and Stesmans, 2000), and MgO's barriers on GaN are 2.3 eV for holes and 0.1 for electrons, against a measured 1.2 and 2.8 (Supardan and colleagues, 2019)."], "against_photoemission": "This very pair wasn't compared. In the check's ZrO₂ on GaN, the insulator's conduction edge over the channel's valence edge is 0.32 eV below one group's measured value, and the barrier for holes is 0.75 eV above one group's measured value. Nitrogen moves the valence edge, and this design may miss by another amount.", "quench_ps": 13.8, "partly_crystallised": false, "strongest_bragg_peak_of_the_cations": 0.383, "barriers_ev": {"electrons": 0.838, "holes": -0.172}, "r2scan_gap_at_one_k_point_ev": 2.051, "largest_force_left_ev_angstrom": 0.086, "structure_from_learned_potential": {"lattice_angstrom": [[9.567, 5.524, 0.0], [-9.567, 5.524, 0.0], [0.0, 0.0, 44.52]], "sites_fractional": [["Ga", 0.003, 0.5052, 0.6283], ["Ga", 0.1659, 0.8378, 0.6306], ["Ga", 0.0017, 0.0078, 0.6309], ["Ga", 0.1659, 0.3376, 0.6304], ["Ga", 0.332, 0.6692, 0.6298], ["Ga", 0.3346, 0.1711, 0.6297], ["Ga", 0.4969, 0.5013, 0.6306], ["Ga", 0.6637, 0.8356, 0.6276], ["Ga", 0.5002, 0.0062, 0.6304], ["Ga", 0.6653, 0.3388, 0.6291], ["Ga", 0.8348, 0.6709, 0.6285], ["Ga", 0.8338, 0.1775, 0.6293], ["N", 0.1675, 0.673, 0.6155], ["N", 0.3323, 0.0029, 0.6162], ["N", 0.168, 0.1712, 0.616], ["N", 0.3334, 0.5049, 0.6153], ["N", 0.4979, 0.8377, 0.6161], ["N", 0.5, 0.3375, 0.6151], ["N", 0.6658, 0.669, 0.6156], ["N", 0.8318, 0.0062, 0.6165], ["N", 0.6649, 0.1711, 0.6156], ["N", 0.8343, 0.5036, 0.6156], ["N", 0.0012, 0.8399, 0.6162], ["N", 0.0007, 0.3377, 0.6149], ["Ga", 0.167, 0.6679, 0.5716], ["Ga", 0.3332, 0.0004, 0.572], ["Ga", 0.167, 0.1674, 0.572], ["Ga", 0.3335, 0.5005, 0.5718], ["Ga", 0.4991, 0.8336, 0.5717], ["Ga", 0.4998, 0.3339, 0.5716], ["Ga", 0.6661, 0.6662, 0.5716], ["Ga", 0.8338, 0.0012, 0.5719], ["Ga", 0.6663, 0.1669, 0.5716], ["Ga", 0.8334, 0.5001, 0.5715], ["Ga", 0.0007, 0.8347, 0.572], ["Ga", 0.0005, 0.3337, 0.5713], ["N", 0.0, 0.5, 0.5575], ["N", 0.1667, 0.8333, 0.5575], ["N", 0.0, 0.0, 0.5575], ["N", 0.1667, 0.3333, 0.5575], ["N", 0.3333, 0.6667, 0.5575], ["N", 0.3333, 0.1667, 0.5575], ["N", 0.5, 0.5, 0.5575], ["N", 0.6667, 0.8333, 0.5575], ["N", 0.5, 0.0, 0.5575], ["N", 0.6667, 0.3333, 0.5575], ["N", 0.8333, 0.6667, 0.5575], ["N", 0.8333, 0.1667, 0.5575], ["Ga", 0.0, 0.5, 0.5135], ["Ga", 0.1667, 0.8333, 0.5135], ["Ga", 0.0, 0.0, 0.5135], ["Ga", 0.1667, 0.3333, 0.5135], ["Ga", 0.3333, 0.6667, 0.5135], ["Ga", 0.3333, 0.1667, 0.5135], ["Ga", 0.5, 0.5, 0.5135], ["Ga", 0.6667, 0.8333, 0.5135], ["Ga", 0.5, 0.0, 0.5135], ["Ga", 0.6667, 0.3333, 0.5135], ["Ga", 0.8333, 0.6667, 0.5135], ["Ga", 0.8333, 0.1667, 0.5135], ["N", 0.1667, 0.6667, 0.4992], ["N", 0.3333, 1.0, 0.4992], ["N", 0.1667, 0.1667, 0.4992], ["N", 0.3333, 0.5, 0.4992], ["N", 0.5, 0.8333, 0.4992], ["N", 0.5, 0.3333, 0.4992], ["N", 0.6667, 0.6667, 0.4992], ["N", 0.8333, 1.0, 0.4992], ["N", 0.6667, 0.1667, 0.4992], ["N", 0.8333, 0.5, 0.4992], ["N", 0.0, 0.8333, 0.4992], ["N", 1.0, 0.3333, 0.4992], ["Ga", 0.1667, 0.6667, 0.4552], ["Ga", 0.3333, 1.0, 0.4552], ["Ga", 0.1667, 0.1667, 0.4552], ["Ga", 0.3333, 0.5, 0.4552], ["Ga", 0.5, 0.8333, 0.4552], ["Ga", 0.5, 0.3333, 0.4552], ["Ga", 0.6667, 0.6667, 0.4552], ["Ga", 0.8333, 1.0, 0.4552], ["Ga", 0.6667, 0.1667, 0.4552], ["Ga", 0.8333, 0.5, 0.4552], ["Ga", 0.0, 0.8333, 0.4552], ["Ga", 1.0, 0.3333, 0.4552], ["N", 0.0, 0.5, 0.4408], ["N", 0.1667, 0.8333, 0.4408], ["N", 0.0, 0.0, 0.4408], ["N", 0.1667, 0.3333, 0.4408], ["N", 0.3333, 0.6667, 0.4408], ["N", 0.3333, 0.1667, 0.4408], ["N", 0.5, 0.5, 0.4408], ["N", 0.6667, 0.8333, 0.4408], ["N", 0.5, 0.0, 0.4408], ["N", 0.6667, 0.3333, 0.4408], ["N", 0.8333, 0.6667, 0.4408], ["N", 0.8333, 0.1667, 0.4408], ["Ga", 0.0, 0.5, 0.3969], ["Ga", 0.1667, 0.8333, 0.3969], ["Ga", 0.0, 0.0, 0.3969], ["Ga", 0.1667, 0.3333, 0.3969], ["Ga", 0.3333, 0.6667, 0.3969], ["Ga", 0.3333, 0.1667, 0.3969], ["Ga", 0.5, 0.5, 0.3969], ["Ga", 0.6667, 0.8333, 0.3969], ["Ga", 0.5, 0.0, 0.3969], ["Ga", 0.6667, 0.3333, 0.3969], ["Ga", 0.8333, 0.6667, 0.3969], ["Ga", 0.8333, 0.1667, 0.3969], ["N", 0.1667, 0.6667, 0.3825], ["N", 0.3333, 1.0, 0.3825], ["N", 0.1667, 0.1667, 0.3825], ["N", 0.3333, 0.5, 0.3825], ["N", 0.5, 0.8333, 0.3825], ["N", 0.5, 0.3333, 0.3825], ["N", 0.6667, 0.6667, 0.3825], ["N", 0.8333, 1.0, 0.3825], ["N", 0.6667, 0.1667, 0.3825], ["N", 0.8333, 0.5, 0.3825], ["N", 0.0, 0.8333, 0.3825], ["N", 1.0, 0.3333, 0.3825], ["H", 0.3333, 1.0, 0.3596], ["H", 0.1667, 0.1667, 0.3596], ["H", 0.3333, 0.5, 0.3596], ["H", 0.5, 0.8333, 0.3596], ["H", 0.6667, 0.6667, 0.3596], ["H", 0.6667, 0.1667, 0.3596], ["H", 0.8333, 0.5, 0.3596], ["H", 0.0, 0.8333, 0.3596], ["H", 1.0, 0.3333, 0.3596], ["Ga", 0.0041, 0.502, 0.9995], ["Ga", 0.1684, 0.8315, 0.0004], ["Ga", 0.0081, 0.0051, 0.0022], ["Ga", 0.1787, 0.3388, 0.9983], ["Ga", 0.3407, 0.6694, 0.0012], ["Ga", 0.3395, 0.1681, 0.9979], ["Ga", 0.5051, 0.5008, 0.002], ["Ga", 0.6747, 0.8353, 0.004], ["Ga", 0.5069, 0.9983, 0.9992], ["Ga", 0.671, 0.3312, 0.9989], ["Ga", 0.8402, 0.6682, 0.0012], ["Ga", 0.841, 0.1696, 0.0003], ["N", 0.1694, 0.6667, 0.0143], ["N", 0.3387, 0.9993, 0.0131], ["N", 0.1765, 0.1722, 0.0147], ["N", 0.3399, 0.5029, 0.0153], ["N", 0.5063, 0.835, 0.0152], ["N", 0.5055, 0.3319, 0.0138], ["N", 0.6731, 0.6666, 0.0156], ["N", 0.8414, 0.0052, 0.0153], ["N", 0.6723, 0.1661, 0.0141], ["N", 0.8367, 0.4986, 0.0138], ["N", 0.0039, 0.8356, 0.0152], ["N", 0.0079, 0.3371, 0.0133], ["Ga", 0.1667, 0.6665, 0.0584], ["Ga", 0.3341, 0.0003, 0.0576], ["Ga", 0.1689, 0.1683, 0.0582], ["Ga", 0.3336, 0.4999, 0.0586], ["Ga", 0.5001, 0.8339, 0.0589], ["Ga", 0.5003, 0.3322, 0.058], ["Ga", 0.6675, 0.6661, 0.0592], ["Ga", 0.8349, 0.0015, 0.0591], ["Ga", 0.6672, 0.1666, 0.0581], ["Ga", 0.8336, 0.4991, 0.0581], ["Ga", 0.0007, 0.8337, 0.0588], ["Ga", 0.0016, 0.3341, 0.0578], ["N", 0.0, 0.5, 0.0727], ["N", 0.1667, 0.8333, 0.0727], ["N", 0.0, 0.0, 0.0727], ["N", 0.1667, 0.3333, 0.0727], ["N", 0.3333, 0.6667, 0.0727], ["N", 0.3333, 0.1667, 0.0727], ["N", 0.5, 0.5, 0.0727], ["N", 0.6667, 0.8333, 0.0727], ["N", 0.5, 0.0, 0.0727], ["N", 0.6667, 0.3333, 0.0727], ["N", 0.8333, 0.6667, 0.0727], ["N", 0.8333, 0.1667, 0.0727], ["Ga", 0.0, 0.5, 0.1167], ["Ga", 0.1667, 0.8333, 0.1167], ["Ga", 0.0, 0.0, 0.1167], ["Ga", 0.1667, 0.3333, 0.1167], ["Ga", 0.3333, 0.6667, 0.1167], ["Ga", 0.3333, 0.1667, 0.1167], ["Ga", 0.5, 0.5, 0.1167], ["Ga", 0.6667, 0.8333, 0.1167], ["Ga", 0.5, 0.0, 0.1167], ["Ga", 0.6667, 0.3333, 0.1167], ["Ga", 0.8333, 0.6667, 0.1167], ["Ga", 0.8333, 0.1667, 0.1167], ["N", 0.1667, 0.6667, 0.1311], ["N", 0.3333, 1.0, 0.1311], ["N", 0.1667, 0.1667, 0.1311], ["N", 0.3333, 0.5, 0.1311], ["N", 0.5, 0.8333, 0.1311], ["N", 0.5, 0.3333, 0.1311], ["N", 0.6667, 0.6667, 0.1311], ["N", 0.8333, 1.0, 0.1311], ["N", 0.6667, 0.1667, 0.1311], ["N", 0.8333, 0.5, 0.1311], ["N", 0.0, 0.8333, 0.1311], ["N", 1.0, 0.3333, 0.1311], ["Ga", 0.1667, 0.6667, 0.175], ["Ga", 0.3333, 1.0, 0.175], ["Ga", 0.1667, 0.1667, 0.175], ["Ga", 0.3333, 0.5, 0.175], ["Ga", 0.5, 0.8333, 0.175], ["Ga", 0.5, 0.3333, 0.175], ["Ga", 0.6667, 0.6667, 0.175], ["Ga", 0.8333, 1.0, 0.175], ["Ga", 0.6667, 0.1667, 0.175], ["Ga", 0.8333, 0.5, 0.175], ["Ga", 0.0, 0.8333, 0.175], ["Ga", 1.0, 0.3333, 0.175], ["N", 0.0, 0.5, 0.1894], ["N", 0.1667, 0.8333, 0.1894], ["N", 0.0, 0.0, 0.1894], ["N", 0.1667, 0.3333, 0.1894], ["N", 0.3333, 0.6667, 0.1894], ["N", 0.3333, 0.1667, 0.1894], ["N", 0.5, 0.5, 0.1894], ["N", 0.6667, 0.8333, 0.1894], ["N", 0.5, 0.0, 0.1894], ["N", 0.6667, 0.3333, 0.1894], ["N", 0.8333, 0.6667, 0.1894], ["N", 0.8333, 0.1667, 0.1894], ["Ga", 0.0, 0.5, 0.2333], ["Ga", 0.1667, 0.8333, 0.2333], ["Ga", 0.0, 0.0, 0.2333], ["Ga", 0.1667, 0.3333, 0.2333], ["Ga", 0.3333, 0.6667, 0.2333], ["Ga", 0.3333, 0.1667, 0.2333], ["Ga", 0.5, 0.5, 0.2333], ["Ga", 0.6667, 0.8333, 0.2333], ["Ga", 0.5, 0.0, 0.2333], ["Ga", 0.6667, 0.3333, 0.2333], ["Ga", 0.8333, 0.6667, 0.2333], ["Ga", 0.8333, 0.1667, 0.2333], ["N", 0.1667, 0.6667, 0.2477], ["N", 0.3333, 1.0, 0.2477], ["N", 0.1667, 0.1667, 0.2477], ["N", 0.3333, 0.5, 0.2477], ["N", 0.5, 0.8333, 0.2477], ["N", 0.5, 0.3333, 0.2477], ["N", 0.6667, 0.6667, 0.2477], ["N", 0.8333, 1.0, 0.2477], ["N", 0.6667, 0.1667, 0.2477], ["N", 0.8333, 0.5, 0.2477], ["N", 0.0, 0.8333, 0.2477], ["N", 1.0, 0.3333, 0.2477], ["H", 0.3333, 1.0, 0.2706], ["H", 0.1667, 0.1667, 0.2706], ["H", 0.3333, 0.5, 0.2706], ["H", 0.5, 0.8333, 0.2706], ["H", 0.6667, 0.6667, 0.2706], ["H", 0.6667, 0.1667, 0.2706], ["H", 0.8333, 0.5, 0.2706], ["H", 0.0, 0.8333, 0.2706], ["H", 1.0, 0.3333, 0.2706], ["O", 0.016, 0.3362, 0.9084], ["O", 0.8709, 0.0211, 0.9083], ["O", 0.7999, 0.0198, 0.8474], ["Zr", 0.95, 0.0452, 0.8172], ["Al", 0.1149, 0.8567, 0.8039], ["Zr", 0.4967, 0.1347, 0.9291], ["N", 0.8722, 0.4056, 0.7877], ["N", 0.4367, 0.2003, 0.7927], ["Zr", 0.3313, 0.3402, 0.6949], ["O", 0.6905, 0.2392, 0.7258], ["N", 0.5359, 0.6355, 0.7918], ["N", 0.1908, 0.5773, 0.7797], ["Zr", 0.6063, 0.8027, 0.7624], ["Zr", 0.2897, 0.8248, 0.8691], ["N", 0.4809, 0.9891, 0.8484], ["N", 0.2002, 0.2079, 0.9015], ["O", 0.672, 0.4971, 0.784], ["Zr", 0.9952, 0.558, 0.8267], ["O", 0.9772, 0.6935, 0.7889], ["N", 0.3377, 0.155, 0.9544], ["O", 0.5259, 0.3014, 0.9055], ["O", 0.0863, 0.9176, 0.9086], ["O", 0.8354, 0.6765, 0.6705], ["N", 0.6172, 0.8033, 0.9038], ["Zr", 0.4799, 0.6341, 0.876], ["O", 0.2929, 0.4623, 0.727], ["O", 1.0, 0.5053, 0.9558], ["Al", 0.1655, 0.9915, 0.9451], ["Zr", 0.682, 0.1049, 0.8614], ["Zr", 0.4984, 0.4605, 0.7627], ["O", 0.3176, 0.6821, 0.672], ["O", 0.8297, 0.1903, 0.6718], ["O", 0.1018, 0.0101, 0.7911], ["Zr", 0.9847, 0.6926, 0.9242], ["N", 0.1984, 0.3541, 0.9556], ["O", 0.8556, 0.1672, 0.9573], ["Zr", 0.3733, 0.3515, 0.9288], ["Zr", 0.1396, 0.3436, 0.7605], ["Zr", 0.8433, 0.377, 0.6972], ["N", 0.6817, 0.1418, 0.9071], ["O", 0.7552, 0.2931, 0.8459], ["O", 0.0362, 0.026, 0.9605], ["Zr", 0.3472, 0.5892, 0.8116], ["Zr", 0.6686, 0.3342, 0.8091], ["Al", 0.3027, 0.7643, 0.7624], ["N", 0.9944, 0.3796, 0.7304], ["N", 0.1428, 0.7697, 0.838], ["N", 0.6549, 0.6698, 0.8525], ["O", 0.8392, 0.665, 0.9591], ["O", 0.5181, 0.5052, 0.9604], ["N", 0.4989, 0.5014, 0.6731], ["O", 0.9882, 0.0208, 0.6719], ["O", 0.6975, 0.8383, 0.9627], ["Zr", 0.8211, 0.0152, 0.6895], ["Zr", 0.5105, 0.1937, 0.7011], ["O", 0.1521, 0.1792, 0.7395], ["O", 0.1636, 0.8361, 0.6732], ["Zr", 0.038, 0.179, 0.932], ["N", 0.7837, 0.0248, 0.7341], ["N", 0.1763, 0.3609, 0.6721], ["O", 0.457, 0.8228, 0.7893], ["O", 0.5331, 0.997, 0.9574], ["Zr", 0.8119, 0.853, 0.8771], ["Zr", 0.8338, 0.3273, 0.929], ["O", 0.1687, 0.7088, 0.726], ["Zr", 0.8114, 0.2067, 0.7602], ["Zr", 0.1606, 0.3584, 0.8684], ["Zr", 0.6753, 0.6735, 0.9368], ["Zr", 0.1724, 0.5045, 0.6971], ["O", 0.5447, 0.3609, 0.843], ["O", 0.3726, 0.7076, 0.8513], ["O", 0.8109, 0.5487, 0.8375], ["O", 0.3702, 0.0202, 0.7237], ["Zr", 0.4509, 0.006, 0.8044], ["Zr", 0.9983, 0.5557, 0.7582], ["O", 0.3006, 0.5009, 0.9029], ["O", 0.4361, 0.8025, 0.7329], ["O", 0.9213, 0.8607, 0.8376], ["O", 0.0092, 0.5028, 0.6703], ["Zr", 0.682, 0.4888, 0.8778], ["N", 0.3484, 0.4522, 0.8457], ["N", 0.8196, 0.7, 0.9022], ["O", 0.6528, 0.1365, 0.7913], ["O", 0.0891, 0.9173, 0.735], ["O", 0.8492, 0.8341, 0.7151], ["O", 0.1149, 0.2015, 0.8387], ["O", 0.3328, 0.6716, 0.9603], ["O", 0.8463, 0.484, 0.9034], ["Zr", 0.9501, 0.9863, 0.7508], ["O", 0.5421, 0.5231, 0.9045], ["O", 0.8849, 0.5654, 0.7205], ["N", 0.2689, 0.9036, 0.7788], ["O", 0.308, 0.3766, 0.7874], ["O", 0.3576, 0.1908, 0.6714], ["Zr", 0.3456, 0.8501, 0.6981], ["O", 0.6624, 0.8341, 0.6709], ["Zr", 0.6864, 0.975, 0.9319], ["Zr", 0.2809, 0.0882, 0.7562], ["Zr", 0.0019, 0.7712, 0.7038], ["O", 0.6779, 0.303, 0.9575], ["O", 0.2647, 0.0781, 0.8488], ["Zr", 0.3406, 0.2612, 0.8275], ["O", 0.6718, 0.3353, 0.6712], ["O", 0.3413, 0.002, 0.9005], ["O", 0.588, 0.6358, 0.7342], ["O", 0.1597, 0.6811, 0.9052], ["O", 0.1365, 0.83, 0.959], ["O", 0.4908, 0.0122, 0.6726], ["N", 0.4422, 0.2961, 0.7299], ["Al", 0.2213, 0.0604, 0.8865], ["Zr", 0.1904, 0.5382, 0.9345], ["N", 0.9658, 0.1754, 0.7802], ["Zr", 0.665, 0.6685, 0.6917], ["Zr", 0.7486, 0.6852, 0.8115], ["N", 0.801, 0.8672, 0.7839], ["O", 0.0893, 0.4629, 0.8447]]}, "structure_after_r2scan": {"lattice_angstrom": [[9.567, 5.524, 0.0], [-9.567, 5.524, 0.0], [0.0, 0.0, 44.52]], "sites_fractional": [["Ga", 0.0009, 0.5026, 0.6288], ["Ga", 0.1641, 0.8354, 0.6309], ["Ga", 0.0002, 0.0052, 0.6314], ["Ga", 0.164, 0.3358, 0.6308], ["Ga", 0.3303, 0.6671, 0.6303], ["Ga", 0.3329, 0.1688, 0.6297], ["Ga", 0.4949, 0.4987, 0.6308], ["Ga", 0.6623, 0.8332, 0.6279], ["Ga", 0.4985, 0.0038, 0.6306], ["Ga", 0.6636, 0.3362, 0.6294], ["Ga", 0.833, 0.6688, 0.6288], ["Ga", 0.832, 0.1744, 0.6295], ["N", 0.1657, 0.6706, 0.6157], ["N", 0.3307, 0.0007, 0.6162], ["N", 0.1662, 0.1692, 0.616], ["N", 0.3316, 0.5033, 0.6154], ["N", 0.4964, 0.8356, 0.6162], ["N", 0.4987, 0.3353, 0.6151], ["N", 0.6643, 0.667, 0.6155], ["N", 0.8305, 0.0037, 0.6164], ["N", 0.6634, 0.1687, 0.6156], ["N", 0.8327, 0.5015, 0.6156], ["N", 0.9996, 0.8377, 0.6162], ["N", 0.9986, 0.3355, 0.6149], ["Ga", 0.1669, 0.6675, 0.5719], ["Ga", 0.3329, 0.0001, 0.5722], ["Ga", 0.1667, 0.1672, 0.5723], ["Ga", 0.3332, 0.5004, 0.5721], ["Ga", 0.4989, 0.8336, 0.572], ["Ga", 0.4998, 0.3338, 0.5718], ["Ga", 0.6659, 0.6659, 0.5718], ["Ga", 0.8337, 0.001, 0.5722], ["Ga", 0.6661, 0.1667, 0.5719], ["Ga", 0.8332, 0.4999, 0.5718], ["Ga", 0.0006, 0.8345, 0.5722], ["Ga", 0.0004, 0.3335, 0.5716], ["N", 0.0, 0.5, 0.5575], ["N", 0.1667, 0.8333, 0.5575], ["N", 0.0, 0.0, 0.5575], ["N", 0.1667, 0.3333, 0.5575], ["N", 0.3333, 0.6667, 0.5575], ["N", 0.3333, 0.1667, 0.5575], ["N", 0.5, 0.5, 0.5575], ["N", 0.6667, 0.8333, 0.5575], ["N", 0.5, 0.0, 0.5575], ["N", 0.6667, 0.3333, 0.5575], ["N", 0.8333, 0.6667, 0.5575], ["N", 0.8333, 0.1667, 0.5575], ["Ga", 0.0, 0.5, 0.5135], ["Ga", 0.1667, 0.8333, 0.5135], ["Ga", 0.0, 0.0, 0.5135], ["Ga", 0.1667, 0.3333, 0.5135], ["Ga", 0.3333, 0.6667, 0.5135], ["Ga", 0.3333, 0.1667, 0.5135], ["Ga", 0.5, 0.5, 0.5135], ["Ga", 0.6667, 0.8333, 0.5135], ["Ga", 0.5, 0.0, 0.5135], ["Ga", 0.6667, 0.3333, 0.5135], ["Ga", 0.8333, 0.6667, 0.5135], ["Ga", 0.8333, 0.1667, 0.5135], ["N", 0.1667, 0.6667, 0.4992], ["N", 0.3333, 1.0, 0.4992], ["N", 0.1667, 0.1667, 0.4992], ["N", 0.3333, 0.5, 0.4992], ["N", 0.5, 0.8333, 0.4992], ["N", 0.5, 0.3333, 0.4992], ["N", 0.6667, 0.6667, 0.4992], ["N", 0.8333, 1.0, 0.4992], ["N", 0.6667, 0.1667, 0.4992], ["N", 0.8333, 0.5, 0.4992], ["N", 0.0, 0.8333, 0.4992], ["N", 1.0, 0.3333, 0.4992], ["Ga", 0.1667, 0.6667, 0.4552], ["Ga", 0.3333, 1.0, 0.4552], ["Ga", 0.1667, 0.1667, 0.4552], ["Ga", 0.3333, 0.5, 0.4552], ["Ga", 0.5, 0.8333, 0.4552], ["Ga", 0.5, 0.3333, 0.4552], ["Ga", 0.6667, 0.6667, 0.4552], ["Ga", 0.8333, 1.0, 0.4552], ["Ga", 0.6667, 0.1667, 0.4552], ["Ga", 0.8333, 0.5, 0.4552], ["Ga", 0.0, 0.8333, 0.4552], ["Ga", 1.0, 0.3333, 0.4552], ["N", 0.0, 0.5, 0.4408], ["N", 0.1667, 0.8333, 0.4408], ["N", 0.0, 0.0, 0.4408], ["N", 0.1667, 0.3333, 0.4408], ["N", 0.3333, 0.6667, 0.4408], ["N", 0.3333, 0.1667, 0.4408], ["N", 0.5, 0.5, 0.4408], ["N", 0.6667, 0.8333, 0.4408], ["N", 0.5, 0.0, 0.4408], ["N", 0.6667, 0.3333, 0.4408], ["N", 0.8333, 0.6667, 0.4408], ["N", 0.8333, 0.1667, 0.4408], ["Ga", 0.0, 0.5, 0.3969], ["Ga", 0.1667, 0.8333, 0.3969], ["Ga", 0.0, 0.0, 0.3969], ["Ga", 0.1667, 0.3333, 0.3969], ["Ga", 0.3333, 0.6667, 0.3969], ["Ga", 0.3333, 0.1667, 0.3969], ["Ga", 0.5, 0.5, 0.3969], ["Ga", 0.6667, 0.8333, 0.3969], ["Ga", 0.5, 0.0, 0.3969], ["Ga", 0.6667, 0.3333, 0.3969], ["Ga", 0.8333, 0.6667, 0.3969], ["Ga", 0.8333, 0.1667, 0.3969], ["N", 0.1667, 0.6667, 0.3825], ["N", 0.3333, 1.0, 0.3825], ["N", 0.1667, 0.1667, 0.3825], ["N", 0.3333, 0.5, 0.3825], ["N", 0.5, 0.8333, 0.3825], ["N", 0.5, 0.3333, 0.3825], ["N", 0.6667, 0.6667, 0.3825], ["N", 0.8333, 1.0, 0.3825], ["N", 0.6667, 0.1667, 0.3825], ["N", 0.8333, 0.5, 0.3825], ["N", 0.0, 0.8333, 0.3825], ["N", 1.0, 0.3333, 0.3825], ["H", 0.3333, 1.0, 0.3596], ["H", 0.1667, 0.1667, 0.3596], ["H", 0.3333, 0.5, 0.3596], ["H", 0.5, 0.8333, 0.3596], ["H", 0.6667, 0.6667, 0.3596], ["H", 0.6667, 0.1667, 0.3596], ["H", 0.8333, 0.5, 0.3596], ["H", 0.0, 0.8333, 0.3596], ["H", 1.0, 0.3333, 0.3596], ["Ga", 0.9996, 0.4977, 0.9993], ["Ga", 0.1642, 0.8276, 0.0001], ["Ga", 0.0043, 0.0011, 0.0019], ["Ga", 0.174, 0.3344, 0.9978], ["Ga", 0.3359, 0.6652, 0.0009], ["Ga", 0.3352, 0.1641, 0.9977], ["Ga", 0.5007, 0.4966, 0.0021], ["Ga", 0.6703, 0.8312, 0.0039], ["Ga", 0.5026, 0.995, 0.9992], ["Ga", 0.6672, 0.3273, 0.9988], ["Ga", 0.8356, 0.6645, 0.0009], ["Ga", 0.8367, 0.1655, 1.0], ["N", 0.1654, 0.6632, 0.0142], ["N", 0.3346, 0.9955, 0.0131], ["N", 0.1724, 0.1684, 0.0147], ["N", 0.3358, 0.4993, 0.0152], ["N", 0.5019, 0.8311, 0.0151], ["N", 0.502, 0.3284, 0.0138], ["N", 0.669, 0.6629, 0.0156], ["N", 0.8376, 0.0012, 0.0152], ["N", 0.6687, 0.1624, 0.0142], ["N", 0.8329, 0.4954, 0.0138], ["N", 1.0, 0.8318, 0.0152], ["N", 0.0037, 0.3332, 0.0133], ["Ga", 0.1661, 0.6662, 0.0581], ["Ga", 0.3336, 0.9999, 0.0574], ["Ga", 0.1685, 0.1681, 0.058], ["Ga", 0.333, 0.4995, 0.0584], ["Ga", 0.4995, 0.8334, 0.0586], ["Ga", 0.5, 0.3317, 0.0578], ["Ga", 0.667, 0.6657, 0.059], ["Ga", 0.8347, 0.0013, 0.0588], ["Ga", 0.6669, 0.1661, 0.0579], ["Ga", 0.8332, 0.4989, 0.0579], ["Ga", 0.0001, 0.8333, 0.0586], ["Ga", 0.0012, 0.3336, 0.0575], ["N", 0.0, 0.5, 0.0727], ["N", 0.1667, 0.8333, 0.0727], ["N", 0.0, 0.0, 0.0727], ["N", 0.1667, 0.3333, 0.0727], ["N", 0.3333, 0.6667, 0.0727], ["N", 0.3333, 0.1667, 0.0727], ["N", 0.5, 0.5, 0.0727], ["N", 0.6667, 0.8333, 0.0727], ["N", 0.5, 0.0, 0.0727], ["N", 0.6667, 0.3333, 0.0727], ["N", 0.8333, 0.6667, 0.0727], ["N", 0.8333, 0.1667, 0.0727], ["Ga", 0.0, 0.5, 0.1167], ["Ga", 0.1667, 0.8333, 0.1167], ["Ga", 0.0, 0.0, 0.1167], ["Ga", 0.1667, 0.3333, 0.1167], ["Ga", 0.3333, 0.6667, 0.1167], ["Ga", 0.3333, 0.1667, 0.1167], ["Ga", 0.5, 0.5, 0.1167], ["Ga", 0.6667, 0.8333, 0.1167], ["Ga", 0.5, 0.0, 0.1167], ["Ga", 0.6667, 0.3333, 0.1167], ["Ga", 0.8333, 0.6667, 0.1167], ["Ga", 0.8333, 0.1667, 0.1167], ["N", 0.1667, 0.6667, 0.1311], ["N", 0.3333, 1.0, 0.1311], ["N", 0.1667, 0.1667, 0.1311], ["N", 0.3333, 0.5, 0.1311], ["N", 0.5, 0.8333, 0.1311], ["N", 0.5, 0.3333, 0.1311], ["N", 0.6667, 0.6667, 0.1311], ["N", 0.8333, 1.0, 0.1311], ["N", 0.6667, 0.1667, 0.1311], ["N", 0.8333, 0.5, 0.1311], ["N", 0.0, 0.8333, 0.1311], ["N", 1.0, 0.3333, 0.1311], ["Ga", 0.1667, 0.6667, 0.175], ["Ga", 0.3333, 1.0, 0.175], ["Ga", 0.1667, 0.1667, 0.175], ["Ga", 0.3333, 0.5, 0.175], ["Ga", 0.5, 0.8333, 0.175], ["Ga", 0.5, 0.3333, 0.175], ["Ga", 0.6667, 0.6667, 0.175], ["Ga", 0.8333, 1.0, 0.175], ["Ga", 0.6667, 0.1667, 0.175], ["Ga", 0.8333, 0.5, 0.175], ["Ga", 0.0, 0.8333, 0.175], ["Ga", 1.0, 0.3333, 0.175], ["N", 0.0, 0.5, 0.1894], ["N", 0.1667, 0.8333, 0.1894], ["N", 0.0, 0.0, 0.1894], ["N", 0.1667, 0.3333, 0.1894], ["N", 0.3333, 0.6667, 0.1894], ["N", 0.3333, 0.1667, 0.1894], ["N", 0.5, 0.5, 0.1894], ["N", 0.6667, 0.8333, 0.1894], ["N", 0.5, 0.0, 0.1894], ["N", 0.6667, 0.3333, 0.1894], ["N", 0.8333, 0.6667, 0.1894], ["N", 0.8333, 0.1667, 0.1894], ["Ga", 0.0, 0.5, 0.2333], ["Ga", 0.1667, 0.8333, 0.2333], ["Ga", 0.0, 0.0, 0.2333], ["Ga", 0.1667, 0.3333, 0.2333], ["Ga", 0.3333, 0.6667, 0.2333], ["Ga", 0.3333, 0.1667, 0.2333], ["Ga", 0.5, 0.5, 0.2333], ["Ga", 0.6667, 0.8333, 0.2333], ["Ga", 0.5, 0.0, 0.2333], ["Ga", 0.6667, 0.3333, 0.2333], ["Ga", 0.8333, 0.6667, 0.2333], ["Ga", 0.8333, 0.1667, 0.2333], ["N", 0.1667, 0.6667, 0.2477], ["N", 0.3333, 1.0, 0.2477], ["N", 0.1667, 0.1667, 0.2477], ["N", 0.3333, 0.5, 0.2477], ["N", 0.5, 0.8333, 0.2477], ["N", 0.5, 0.3333, 0.2477], ["N", 0.6667, 0.6667, 0.2477], ["N", 0.8333, 1.0, 0.2477], ["N", 0.6667, 0.1667, 0.2477], ["N", 0.8333, 0.5, 0.2477], ["N", 0.0, 0.8333, 0.2477], ["N", 1.0, 0.3333, 0.2477], ["H", 0.3333, 1.0, 0.2706], ["H", 0.1667, 0.1667, 0.2706], ["H", 0.3333, 0.5, 0.2706], ["H", 0.5, 0.8333, 0.2706], ["H", 0.6667, 0.6667, 0.2706], ["H", 0.6667, 0.1667, 0.2706], ["H", 0.8333, 0.5, 0.2706], ["H", 0.0, 0.8333, 0.2706], ["H", 1.0, 0.3333, 0.2706], ["O", 0.0062, 0.3278, 0.9086], ["O", 0.8598, 0.0095, 0.9087], ["O", 0.7901, 0.0126, 0.8477], ["Zr", 0.9391, 0.037, 0.8172], ["Al", 0.1033, 0.8477, 0.8035], ["Zr", 0.4879, 0.1287, 0.9289], ["N", 0.8589, 0.3954, 0.7877], ["N", 0.4259, 0.1932, 0.7927], ["Zr", 0.3249, 0.3341, 0.6947], ["O", 0.6833, 0.2318, 0.7257], ["N", 0.5234, 0.6268, 0.7918], ["N", 0.1774, 0.5697, 0.7799], ["Zr", 0.5942, 0.7941, 0.7629], ["Zr", 0.2766, 0.8171, 0.8692], ["N", 0.4689, 0.9792, 0.8491], ["N", 0.1915, 0.2009, 0.9016], ["O", 0.6606, 0.4888, 0.7839], ["Zr", 0.9836, 0.5503, 0.8264], ["O", 0.9647, 0.6847, 0.789], ["N", 0.3308, 0.1493, 0.9545], ["O", 0.5233, 0.2969, 0.9056], ["O", 0.0746, 0.9092, 0.9083], ["O", 0.8299, 0.6712, 0.6703], ["N", 0.6051, 0.7931, 0.9043], ["Zr", 0.4693, 0.6264, 0.8757], ["O", 0.283, 0.4533, 0.7273], ["O", 0.9909, 0.4959, 0.9561], ["Al", 0.1591, 0.9842, 0.9446], ["Zr", 0.67, 0.0963, 0.8613], ["Zr", 0.487, 0.4528, 0.7629], ["O", 0.3131, 0.6765, 0.6722], ["O", 0.8246, 0.183, 0.6717], ["O", 0.0885, 0.9997, 0.7911], ["Zr", 0.9723, 0.6852, 0.9239], ["N", 0.1889, 0.3459, 0.9554], ["O", 0.8475, 0.1598, 0.9574], ["Zr", 0.3628, 0.3453, 0.9288], ["Zr", 0.1278, 0.3315, 0.7607], ["Zr", 0.8377, 0.3696, 0.6974], ["N", 0.672, 0.1324, 0.9073], ["O", 0.7368, 0.2851, 0.847], ["O", 0.0308, 0.02, 0.9604], ["Zr", 0.335, 0.5841, 0.8117], ["Zr", 0.6547, 0.3254, 0.8092], ["Al", 0.2904, 0.7561, 0.7624], ["N", 0.9855, 0.3722, 0.7307], ["N", 0.1322, 0.7619, 0.8376], ["N", 0.6447, 0.6623, 0.8525], ["O", 0.8286, 0.658, 0.9592], ["O", 0.5083, 0.4967, 0.9606], ["N", 0.4926, 0.4961, 0.673], ["O", 0.9838, 0.0117, 0.6721], ["O", 0.6872, 0.8301, 0.9628], ["Zr", 0.8166, 0.0091, 0.6899], ["Zr", 0.5045, 0.188, 0.7014], ["O", 0.14, 0.1685, 0.74], ["O", 0.1583, 0.8296, 0.6732], ["Zr", 0.0279, 0.1693, 0.9316], ["N", 0.7746, 0.015, 0.734], ["N", 0.1696, 0.3547, 0.6724], ["O", 0.4431, 0.8133, 0.7899], ["O", 0.5234, 0.991, 0.9576], ["Zr", 0.8005, 0.8437, 0.8768], ["Zr", 0.8244, 0.3191, 0.9286], ["O", 0.1613, 0.7021, 0.7258], ["Zr", 0.7986, 0.1969, 0.7609], ["Zr", 0.1484, 0.3509, 0.8682], ["Zr", 0.6631, 0.6644, 0.9366], ["Zr", 0.1675, 0.5, 0.6975], ["O", 0.5316, 0.3558, 0.8428], ["O", 0.3593, 0.6993, 0.8518], ["O", 0.7994, 0.5395, 0.8375], ["O", 0.3639, 0.0144, 0.7236], ["Zr", 0.4365, 0.9965, 0.805], ["Zr", 0.9867, 0.5458, 0.7585], ["O", 0.2892, 0.4933, 0.9027], ["O", 0.4263, 0.7949, 0.7333], ["O", 0.9099, 0.8525, 0.8377], ["O", 0.0039, 0.4973, 0.6706], ["Zr", 0.6718, 0.4792, 0.8777], ["N", 0.3346, 0.445, 0.8456], ["N", 0.8065, 0.6897, 0.9022], ["O", 0.6394, 0.1261, 0.7918], ["O", 0.0814, 0.91, 0.7349], ["O", 0.8419, 0.826, 0.7151], ["O", 0.1031, 0.1926, 0.839], ["O", 0.3223, 0.6618, 0.9602], ["O", 0.8374, 0.4766, 0.9035], ["Zr", 0.94, 0.9747, 0.751], ["O", 0.5295, 0.5147, 0.9043], ["O", 0.8774, 0.5579, 0.7202], ["N", 0.2576, 0.8962, 0.7785], ["O", 0.2967, 0.3693, 0.7875], ["O", 0.3516, 0.186, 0.6712], ["Zr", 0.3397, 0.8447, 0.6985], ["O", 0.6593, 0.8282, 0.6707], ["Zr", 0.6751, 0.9654, 0.9319], ["Zr", 0.2709, 0.0805, 0.7558], ["Zr", 0.9953, 0.7647, 0.7036], ["O", 0.6708, 0.2966, 0.9577], ["O", 0.2544, 0.0701, 0.8487], ["Zr", 0.3292, 0.2542, 0.8276], ["O", 0.6662, 0.3291, 0.6712], ["O", 0.3291, 0.9962, 0.9011], ["O", 0.5804, 0.6292, 0.7342], ["O", 0.1475, 0.6737, 0.9054], ["O", 0.1287, 0.8232, 0.959], ["O", 0.485, 0.0057, 0.6725], ["N", 0.4324, 0.2884, 0.7296], ["Al", 0.2087, 0.0519, 0.8862], ["Zr", 0.1798, 0.5316, 0.9339], ["N", 0.9534, 0.1659, 0.7803], ["Zr", 0.6585, 0.6615, 0.6922], ["Zr", 0.7372, 0.6762, 0.8115], ["N", 0.7895, 0.8569, 0.7841], ["O", 0.0761, 0.4554, 0.8447]]}, "definitions": "The barrier for holes is the channel's valence edge less the insulator's, and that for electrons is the insulator's conduction edge less the channel's. By our own rule, the glass's valence edge passes over one filled level for every 20 anions, which in oxides usually puts it 0.2 to 0.7 eV under the highest, and with nitrogen can put it further. Its conduction edge passes over up to as many empty levels that are spread over fewer than ten atoms.", "run_times": ["r²SCAN and HSE06 on the channel's crystal (4 atoms): 11 s on 16 vCPUs (Intel Xeon).", "melt, quench and vibrations of the glass with PET-MAD, 6 runs (105 atoms): 1,179 to 2,514 s each on 4 vCPUs (AMD EPYC, Intel Xeon).", "r²SCAN relaxation of the glass in the DFT code, 6 runs (105 atoms): 302 to 735 s each on 16 vCPUs (AMD EPYC, Intel Xeon).", "levels of the glass in the DFT code, once with HSE06 and twice with dielectric-dependent PBE0, 6 runs (105 atoms): 229 to 578 s each on 16 vCPUs (AMD EPYC, Intel Xeon).", "melt and quench of the insulator on the channel with PET-MAD, 10 runs (284 atoms): 726 to 1,392 s each on 16 vCPUs (AMD EPYC, Intel Xeon).", "r²SCAN relaxation of the stack in the DFT code, 10 runs (374 atoms): 342 to 961 s each on 16 vCPUs (AMD EPYC, Intel Xeon)."]}